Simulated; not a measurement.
{"formula": "Ti2SbP", "space_group": "P6_3/mmc", "property": "core-level shift in X-ray photoemission", "of": {"line": "Sb 3d", "reference": "antimony, in space group 166"}, "method": {"name": "r²SCAN without spin–orbit coupling, with a core electron lifted to the Fermi level on one atom in a supercell of 72 atoms, and the valence electrons relaxed (ΔSCF). Our own script subtracts the reference crystal's result", "program": "VASP 6.6.1", "known_error": "In our tests on 43 lines of metals it missed the measured shifts by 0.3 eV on average, and Pd's and Pt's in intermetallics were about 0.6 too high."}, "notes": ["A positive shift is a higher binding energy than the reference's. The initial-state part is from the level's depth in the ground state, and the screening part is positive where the hole is screened less well than in the reference. Satellites, vibrations and surfaces are left out.", "The level's depth is from the crystal's own cell, and the screening part from two runs of the supercell with the same settings, with the hole and without. There the hole's atom is a species of its own, and the others may have softer PAW files.", "The reference was calculated at its measured structure."], "values": {"binding_energy_from_the_fermi_level_eV": 527.33, "binding_energy_shift_eV": -0.87, "initial_state_part_eV": -0.96, "screening_part_eV": 0.09, "counted_from": "the Fermi level", "reference_counted_from": "the Fermi level"}, "structure": {"cell": {"a": 3.64, "c": 12.565}, "sites": [["Ti", "4f", "1/3", "2/3", 0.6006], ["Sb", "2c", "1/3", "2/3", 0.25], ["P", "2a", 0, 0, 0]], "relaxed_in": "r²SCAN", "starting_structure": "a calculated one from the Materials Project"}, "ground_state": {"method": "r²SCAN", "program": "our DFT code", "energy_above_hull_meV_per_atom": 0, "magnetic_order": "none"}, "run_times": {"this_property": ["VASP, r²SCAN ground state with its core levels, 2 runs: 48 s (2 atoms, 3,584 k-points) and 2.1 min (8 atoms, 784 k-points) on 16 vCPUs (AMD EPYC).", "VASP, r²SCAN ΔSCF core-level binding energy from a ground state and a core-hole run, 2 runs (3×3×3 k-mesh): 2.2 min (32 atoms) and 15 min (72 atoms) on 16 vCPUs.", "Together these used 5.4 vCPU-hours.", "Its runs, timed or not, include those on its reference."]}}